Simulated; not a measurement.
{"formula": "V6AuAl", "space_group": "Pm-3", "property": "optical response and colour of a metal", "method": {"name": "r²SCAN", "program": "dft", "known_error": "In our tests on 21 metals, its reflectance near 633 nm missed the measured one by 4 percentage points in the median, but by 19 to 28 in copper, TiN and AuAl₂, and in an earlier test by 38 in VN."}, "notes": ["The spectrum is that of independent particles, without local fields or spin–orbit coupling. The free electrons' damping isn't calculated, but taken as 0.1 eV. The transitions between bands are smeared by 0.1 eV, and their lifetimes, which would smooth peaks and dips, are left out.", "A reflectance is a flat surface's at normal incidence, and the colour is that of its mirror reflection in daylight. They and ε are means over polarisations. The film is free-standing and has that mean ε, and the sunlight is AM1.5G. The sphere is far smaller than the wavelength, and a value for a range is a mean over photon energy.", "These are the figures of the magnetic order that is given, and can change much with that order. The plasma energy and colour can be far off if the moments are false. Its magnetic order, with its orbitals, has less symmetry than the structure, and so adds to any difference between polarisations. Domains, or warmth, would average that part out.", "The lowest plasmon is taken as the first energy at which ε₁ rises through zero with an ε₂ under 2, or under 5 if that zero is sharp. The strongest peak of energy loss can lie far higher. Over 8 eV ε₁ often grazes zero, so the plasmon can be many eV wide, and another zero could have counted. Its energy hasn't been tested against measurement.", "The remaining notes are on the crystal's structure and ground state.", "r²SCAN can give a metal moments that are too large, or that the real one lacks, and can choose the wrong order."], "caution": "The crystal's structure or ground state is in some doubt; see the notes after the results.", "values": {"unscreened_plasma_energy_of_free_electrons_eV": 2.1, "polarisation_of_plasmon_and_onset": "in the direction in which the crystal conducts best", "lowest_plasmon_eV": 17.18, "interband_onset_eV": null, "reflectance_percent": {"450 nm": 58, "550 nm": 61, "633 nm": 60, "650 nm": 60}, "permittivity_at_633_nm": {"ε1": -0.36, "ε2": 30}, "interband_ε2": {"0.5 eV": 82, "0.75 eV": 55, "1 eV": 45, "1.25 eV": 44, "1.5 eV": 41, "2 eV": 29, "3 eV": 19, "5 eV": 7.6}, "plasmonic_quality_−ε1/ε2_at_633_nm": 0.01, "colour_CIELAB": {"L*": 82, "a*": -1, "b*": 2, "C*": 2}, "sunlight_absorbed_by_an_opaque_piece_percent": 38, "daylight_through_a_10_nm_film_percent": 16, "width_of_hyperbolic_range_eV": null, "absorption_of_a_small_sphere_in_water_um2_per_um3": {"400 to 700 nm": 11, "700 to 1350 nm": 3.5}, "mean_interband_ε2_from_800_to_2500_nm": 51}, "structure": {"cell": {"a": 4.85}, "sites": [["V", "6f", 0.2521, 0, 0.5], ["Au", "1a", 0, 0, 0], ["Al", "1b", 0.5, 0.5, 0.5]], "relaxed_in": "r²SCAN", "starting_structure": "a calculated one from the Open Quantum Materials Database"}, "ground_state": {"method": "r²SCAN", "program": "dft", "energy_above_hull_meV_per_atom": 39, "magnetic_order": "antiferromagnetic"}, "notes_on_the_results": {"notes": ["The free electrons' plasma energy is 2.10 eV (2.4 at 55° from c, 2.0 at 37° from c and 2.0 at 39° from b). The plasmon is given for light polarised in the direction in which the crystal conducts best. That polarisation's ε₁ first rises through zero at 0.86 eV, but with an ε₂ of 46 that is too damped to count as a plasmon. The lowest zero that is sharp, or has little loss, is the plasmon at 17.18 eV.", "Up to 8 eV, the mean ε₂ of the transitions between bands has a local peak of 6.4 at 6.3 eV. For light polarised in the direction in which the crystal conducts best, the ε₂ of the transitions between bands is already over 1 at 0.3 eV, the lowest energy that is looked at, so no onset is given. A clear window, in which it stays under 1 just above the plasmon, is looked for only where the plasmon lies under 5 eV.", "At 633 nm, by axis, ε is −1.2 + 31i at 35° from c, −1.2 + 31i at 45° from a and 1.3 + 28i at 55° from b. Depending on the polarisation, the reflectance runs from 58 to 61%, a contrast of 3 points.", "The absorption of a small sphere of it in water has no strong, clear peak between 0.5 and 5 eV, but rises to 66 μm² per μm³ by 5 eV. The sphere's plasmon needs ε₁ near −3.5 and a small ε₂.", "From 1.67 eV to 2.14 eV, ε₁ is negative for one polarisation and positive for another, and that is the widest of several such stretches. But to count as hyperbolic it has to be larger in size than ε₂ in both, and no such range is 0.05 eV wide. Within that stretch it comes nearest at 2.01 eV, where ε is −1.6 + 30i at 35° from c and 1.3 + 27i at 55° from b.", "The order of its spins splits polarisations that the structure makes alike, so its contrast between polarisations and any hyperbolic range may owe something to that order, and aren't given as values.", "The remaining notes are on the crystal's structure and ground state.", "In its magnetic order, a distortion strains the crystal by up to 1.0% and shifts atoms by up to 0.03 Å, which is averaged out in the structure that is given."]}, "run_times": {"this_property": ["r²SCAN single point with independent-particle optics (8 atoms, 864 k-points, 118 bands, k·p interpolation between the k-points, spin-polarised): 1.7 min on 16 vCPUs (AMD EPYC)."]}}